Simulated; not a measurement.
{"formula": "Bi4MgO8", "space_group": "P1", "property": "relaxed structure and formation energy", "method": {"name": "r²SCAN", "program": "dft", "known_error": "On oxides and halides in our tests, it missed measured formation enthalpies by 0.07 eV per atom and volumes by 1% on average. Its competing phases and elements may have used one too. Put on one zero, their energies agreed within 0.13 meV per atom in nine of ten, but about one magnetic run in fifty ended in another state."}, "notes": ["The values with spin–orbit coupling rest on a further run, with no atom moved. All the others leave it out. In our tests on four compounds of Pb, formation energies lay 0.12 eV per atom below measured enthalpies on average without the coupling, and 0.03 below with it.", "The hull is built from a list of measured and predicted phases of these elements, in the same method. Most of those were relaxed by a learned potential and then loosely by DFT, which in a few left the potential's cell as it was.", "Without spin–orbit coupling, which lowers free atoms of Tl, Pb, Bi and Po, the cohesive energy is too high.", "A label such as Bi1 counts that element's sites, in the structure's order.", "The formation energy is relative to rhombohedral Bi, hcp Mg and O₂ molecules.", "The gap in r²SCAN is typically 20 to 30% too narrow, by our tests."], "caution": "Some of these results are doubtful; see the notes after them.", "structure": {"cell": {"a": 5.727, "b": 6.18, "c": 6.468, "alpha": 107.2, "beta": 89.02, "gamma": 111.44}, "sites": [["Bi", "1a", 0, 0, 0], ["Bi", "1a", 0.2276, 0.4653, 0.6686], ["Bi", "1a", 0.4481, 0.9224, 0.2748], ["Bi", "1a", 0.7854, 0.5751, 0.418], ["Mg", "1a", 0.6563, 0.3473, 0.9085], ["O", "1a", 0.2316, 0.7715, 0.9631], ["O", "1a", 0.1725, 0.678, 0.4337], ["O", "1a", 0.2148, 0.144, 0.3088], ["O", "1a", 0.2825, 0.2472, 0.8786], ["O", "1a", 0.7888, 0.8629, 0.7025], ["O", "1a", 0.7382, 0.7039, 0.0953], ["O", "1a", 0.8313, 0.3641, 0.6438], ["O", "1a", 0.7713, 0.2083, 0.1083]], "relaxed_in": "r²SCAN", "before_relaxation": {"source": "a calculated one from the Materials Project", "space_group": "P1", "cell": {"a": 5.823, "b": 6.262, "c": 6.734, "alpha": 108.9, "beta": 90.14, "gamma": 117.07}, "sites": [["Bi", "1a", 0, 0, 0], ["Bi", "1a", 0.2154, 0.4461, 0.6519], ["Bi", "1a", 0.4395, 0.8898, 0.2606], ["Bi", "1a", 0.7728, 0.5292, 0.3884], ["Mg", "1a", 0.6925, 0.389, 0.8755], ["O", "1a", 0.125, 0.6859, 0.9391], ["O", "1a", 0.1979, 0.6917, 0.4643], ["O", "1a", 0.2781, 0.1826, 0.2982], ["O", "1a", 0.2781, 0.2283, 0.8495], ["O", "1a", 0.6971, 0.6992, 0.7295], ["O", "1a", 0.7389, 0.7243, 0.1474], ["O", "1a", 0.763, 0.2478, 0.5631], ["O", "1a", 0.7717, 0.2095, 0.074]]}}, "values": {"formation_energy_eV_per_atom": -1.368, "energy_above_hull_meV_per_atom": 101, "cohesive_energy_eV_per_atom": 3.95, "band_gap_eV": 1.5, "gap_is_direct": false, "least_direct_gap_eV": 1.54, "density_g_per_cm3": 8.1, "volume_Å3_per_atom": 15.58, "magnetic_order": "none", "formation_energy_with_spin_orbit_eV_per_atom": -1.23, "band_gap_with_spin_orbit_eV": 1.45, "least_direct_gap_with_spin_orbit_eV": 1.52, "dimensions_of_bonding": 3, "is_polar": true, "nearest_neighbours_Å": {"Mg–O": 1.98, "Bi–O": 2.06}, "neighbours": {"Bi1": "6 O at 2.06 to 2.23 Å [BiO₆ octahedron, angles 77 to 103°]", "Bi2 and Bi4": "5 O at 2.07 to 2.56 Å [distorted BiO₅ square pyramid]", "Bi3": "5 O (3 at 2.14 to 2.23 and 2 at 2.52 to 2.56 Å)", "Mg": "4 O (1 at 1.98, 2 at 1.99 and 1 at 2.06 Å) [MgO₄, with angles of 97 to 118°]", "O1 and O2": "3 Bi at 2.07 to 2.37 Å", "O3": "3 Bi (1 at 2.13, 1 at 2.20 and 1 at 2.56 Å, the nearest two 103° apart)", "O4 and O7": "1 Mg at 1.98 to 1.99 Å and 2 Bi at 2.10 to 2.30 Å", "O5": "2 Bi at 2.06 and 2.14 Å (130° apart)", "O6 and O8": "1 Mg at 1.99 to 2.06 Å and 3 Bi (1 at 2.13 to 2.15 and 2 at 2.50 to 2.56 Å)"}, "shortest_distances_of_other_pairs_Å": {"Bi–Mg": 3.16, "Bi–Bi": 3.4}, "lowest_mixture_of_other_formulas": [{"formula": "Bi4O7", "space_group": "P-1", "share_of_atoms": 0.846, "formation_energy_eV_per_atom": -1.197, "structure_is_from": "the Materials Project"}, {"formula": "MgO", "space_group": "Fm-3m", "share_of_atoms": 0.154, "formation_energy_eV_per_atom": -2.973, "structure_is_from": "the Materials Project"}], "energy_above_that_mixture_meV_per_atom": 101}, "notes_on_the_results": {"notes": ["DFT reaches this structure both by itself and after a learned potential has taken the relaxation's first steps. No distortion of lower symmetry was looked for, except any that an order of spins or orbitals brings, so the crystal may be unstable against one.", "The crystal's relaxation moved far from the starting structure.", "Through its 5 to 6 O, each Bi shares edges with 1 to 2 Bi and 0 to 1 Mg, and corners with 6 Bi (Bi–O–Bi 91 to 138°) and 1 to 3 Mg. Through its 4 O, Mg shares an edge with 1 Bi, and corners with 8 Bi.", "Another structure of this formula, one from the Materials Project in space group P-1, lies 12 meV per atom below the crystal. That structure has a formation energy of −1.381 eV per atom and 15.2 Å³ per atom, and is listed with 13 atoms in its primitive cell. On its own mesh of k-points, that structure's gap is 1.1 eV in r²SCAN.", "No moments survive from a start with parallel spins.", "The band gap is indirect, from a point near k = (−0.21, 0.06, 0.43) to a point near k = (0.17, 0.05, 0.41). At their nearest, the two edges' k-points lie 0.18 Å⁻¹ apart. The least direct gap lies at the zone-boundary point k = (0, 0, 0.5). Here k is in the reciprocal axes of the conventional cell."]}, "run_times": {"relaxation_and_ground_state": ["The learned potential PET-MAD, first guess at the structure, which DFT may not use (13 atoms): 11 s on 4 vCPUs (Intel Xeon).", "r²SCAN single point, 3 runs (13 atoms): from 8 s (36 k-points) to 30 s (48 k-points, spin-polarised) on 4 vCPUs (AMD EPYC), summing to 65 s.", "r²SCAN single point (13 atoms, 210 k-points): 17 s on 16 vCPUs (AMD EPYC).", "r²SCAN relaxation, 3 runs (13 atoms, 48 k-points): from 8 s (2 steps) to 29 s (16 steps) on 16 vCPUs (AMD EPYC), summing to 49 s.", "r²SCAN single point with band energies, 2 runs (13 atoms, 48 k-points): 11 s (bands at 76 k-points) and 16 s (bands at 191 k-points) on 16 vCPUs (AMD EPYC).", "r²SCAN single point with band energies, 2 runs (13 atoms, 48 k-points): 12 s (bands at 15 k-points) and 17 s (bands at 45 k-points) on 4 vCPUs (AMD EPYC).", "r²SCAN+SOC single point with band energies (13 atoms, 36 k-points, bands at 13 k-points): 16 s on 16 vCPUs (AMD EPYC).", "Together these used 36 vCPU-minutes."]}}